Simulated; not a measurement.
{"formula": "HgO", "space_group": "Pnma", "property": "surface energy and band edges", "of": {"face": "(0 1 1)", "termination": "O, with 2 Hg at 0.99 Å beneath it as cut"}, "method": {"name": "r²SCAN+rVV10 on a slab, with HSE06 for the band edges that are marked so", "program": "dft", "known_error": "In our tests on ten faces, ionisation energies were on average 0.4 eV off in HSE06 and 0.8 in r²SCAN, and up to 1.1 and 1.7 too low (MgO), and seven faces' affinities 0.3 and 0.4 eV off on average, and up to 0.9 and 1.2; the surface energy is untested."}, "notes": ["The band edges are the crystal's own, and leave out the face's states in the gap.", "Layers, chains or molecules can stay where the learned potential left them, with forces under the limit, so the outer atoms' moves are unsure.", "The cut breaks only long contacts, 27.7 Hg–O (2.81 to 2.87 Å) per nm², for the two new faces together.", "The slab is bare and stoichiometric. A learned potential (PET-OMat) chose its cut and starting positions, from which r²SCAN+rVV10 relaxed it, with its middle held. A reconstruction may have been missed.", "The values leave out spin–orbit coupling.", "The remaining notes are on the crystal's structure and ground state.", "The gap in r²SCAN+rVV10 is typically 20 to 30% too narrow, by our tests."], "structure": {"cell": {"a": 6.642, "b": 5.484, "c": 3.519}, "sites": [["Hg", "4c", 0.1146, 0.25, 0.249], ["O", "4c", 0.3636, 0.25, 0.5857]], "relaxed_in": "r²SCAN+rVV10", "starting_structure": "a measured one from the Crystallography Open Database", "slab": {"atoms": 48, "thickness_A": 17.8, "surface_cell": {"a": 6.64, "b": 6.52, "gamma": 90.0}}}, "values": {"surface_energy_J_per_m2": 0.5, "ionisation_energy_eV": 6.53, "electron_affinity_eV": 5.04, "ionisation_energy_hse06_eV": 7.16, "electron_affinity_hse06_eV": 4.78, "gap_at_face_eV": 1.38, "filled_surface_states_above_valence_top_eV": 0.12, "tensile_surface_stress_averaged_over_directions_N_per_m": 0.1, "outer_atoms_move_out_from_slab_middle_A": {"O": -0.1}}, "ground_state": {"method": "r²SCAN+rVV10", "program": "dft", "energy_above_hull_meV_per_atom": 0, "magnetic_order": "none"}, "run_times": {"this_property": ["The learned potential PET-OMat, first guess at the structure, which DFT may not use (8 atoms): 10 s on 4 vCPUs (AMD EPYC).", "The learned potential PET-OMat, screening and relaxations of candidate slabs, 3 runs (at most 128 atoms): from 59 s (1 face) to 4.4 min (14 faces) on 16 vCPUs (AMD EPYC), summing to 6.7 min.", "r²SCAN+rVV10 relaxation in a fixed cell, 6 runs (cell with vacuum): from 11 s (24 atoms, 15 k-points, 3 steps) to 38 s (64 atoms, 6 k-points, 4 steps) on 16 vCPUs, summing to 2.0 min.", "r²SCAN+rVV10 single point, 7 runs (cell with vacuum): from 9 s (24 atoms, 24 k-points) to 33 s (64 atoms, 12 k-points) on 16 vCPUs (AMD EPYC), summing to 2.3 min.", "r²SCAN+rVV10 single point, 5 runs: from 6 s (8 atoms, 120 k-points) to 26 s (32 atoms, 4 k-points, cell with vacuum) on 4 vCPUs (AMD EPYC), summing to 64 s.", "r²SCAN+rVV10 single point with band energies, 3 runs (cell with vacuum): from 25 s (32 atoms, 24 k-points, bands at 28 k-points) to 77 s (64 atoms, 12 k-points, bands at 20 k-points) on 16 vCPUs (AMD EPYC), summing to 2.4 min.", "r²SCAN+rVV10 single point with band energies, 2 runs (8 atoms, bands at 1 k-point): 6 s (72 k-points) and 7 s (128 k-points) on 4 vCPUs (AMD EPYC).", "HSE06 single point with band energies (8 atoms, 128 k-points, bands at 3 k-points): 30 s on 16 vCPUs (Intel Xeon).", "HSE06 single point, 3 runs (cell with vacuum): from 1.9 min (24 atoms, 8 k-points) to 13 min (40 atoms, 4 k-points) on 16 vCPUs (AMD EPYC), summing to 18 min.", "Together these used 8.7 vCPU-hours.", "These runs were for 3 cuts of its faces together."]}}